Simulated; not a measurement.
{"property": "migration barrier of a dopant or an impurity", "host": "CaF2", "host_structure": "fluorite-type", "guest": "Ni", "defect": "interstitial Ni", "charge": 2, "unpaired_electrons": 2, "choice_of_charge": "A rough first look in r²SCAN tried the charges +2, +1 and 0. This one was taken as the lowest of those over part of the gap. It needn't be the stable one at a given Fermi level.", "definition": "The highest point of the lowest path that was found on which the guest can travel without end in at least one direction, counted from the defect's lowest form (a form is a relaxed local minimum), at a fixed charge and spin. As for diffusion in equilibrium, the path needn't pass through that form, though a guest that starts there has to get out of it first. The guest may take a host atom's site while that atom stays beside it (within 3.3 Å for the lowest form, unless the path has a lower one, and about 4.7 Å on the way, or 0.3 Å more in the larger cell). It leaves out the energy to form the defect, and any trapping at others.", "method": "Plane-wave PAW DFT in our DFT code, on the host's r²SCAN lattice, with the supercell fixed and all atoms free. Forms were relaxed from many starts and joined by climbing-image elastic bands, in r²SCAN at 420 eV, in 81 sites with one mean-value k-point. The search then went on from its low forms and hops in 324 sites with the Γ point. In all it took 129 relaxations and 135 bands in r²SCAN. r²SCAN's barrier is from single points on the deciding structures, at 520 eV with one mean-value k-point. HSE06's adds to each of those the change from r²SCAN to HSE06 in the 81-site cell, where both relaxed the forms and the bands. HSE06 had no search of its own. The number of unpaired electrons was held, and a path on which it changes could be lower. A charged cell has a uniform background, and no correction, which would nearly cancel in a barrier. There is no zero-point, thermal, spin–orbit or added dispersion term.", "known_errors": "Against measured barriers of interstitials, r²SCAN missed 13 in covalent semiconductors, mostly silicon, by 0.11 eV on average (at worst 0.75 too low); 5 of H, Li and He in TiO₂, SnO₂ and In₂O₃ by 0.42 eV on average (at worst 1.15 too low); and 10 loosely measured ones, most in nitrides, by 0.43 eV on average (at worst 1.15 too low). HSE06 did about as well. None was of a halogen or in HfO₂, ZrO₂ or Al₂O₃, and a measured barrier can include trapping or be along a harder direction. The search can miss a lower form or path. A second one, with other random starts and twice the effort, moved 3 of 97 barriers by over 0.1 eV. VASP, on the same structures, came within 0.02 eV of 18 r²SCAN barriers of closed-shell defects in hosts with a gap, on average, and 0.11 at worst.", "migration_barrier_eV": {"r2SCAN": 2.1, "HSE06": 2.01}, "r2SCAN_barrier_is_for_travel": "in all three dimensions", "directions": {"about": "These are r²SCAN's as relaxed, and those by extent count from form A. Directions and planes are in the conventional cell, and stand for their equivalents, which together may span more dimensions than one path does. All but the lowest had a lighter search, and so are upper bounds.", "r2SCAN_barriers_by_extent_of_travel_eV": {"in all three dimensions": 2.1}}, "path": {"about": "Structures and energies here are r²SCAN's as relaxed, before the final single points, and energies count from form A. A letter stands for all of a form's copies by symmetry, and a hop may be taken either way. Up to five of the lowest forms are listed, with those on the path. Other atoms than those named may lie well off their sites.", "forms": {"A": {"r2SCAN_energy_eV": 0.0, "is": "Ni between the sites. Nearest to the guest are 6 F at 2.05 Å and 2 F at 2.54 to 2.55 Å."}, "B": {"r2SCAN_energy_eV": 0.07, "is": "Ni between the sites. Nearest to the guest are 6 F at 2.01 to 2.05 Å."}, "C": {"r2SCAN_energy_eV": 0.95, "is": "Ni 0.8 Å from a site of Ca, with a displaced Ca atom 3.2 Å from it. Nearest to the guest are 5 F at 1.96 to 2.01 Å."}, "D": {"r2SCAN_energy_eV": 0.96, "is": "Ni 0.6 Å from a site of Ca, with a displaced Ca atom 3.0 Å from it. Nearest to the guest are 6 F at 2.00 to 2.13 Å."}, "E": {"r2SCAN_energy_eV": 1.65, "is": "Ni between the sites. Nearest to the guest are 6 F at 1.92 to 2.04 Å."}}, "hops": [{"hop": 1, "between": ["A", "E"], "largest_moves": "Ni by 1.9 Å", "r2SCAN_energies_along_it_eV": [0.0, 0.09, 0.12, 0.65, 1.54, 2.1, 1.96, 1.87, 1.65], "is_the_highest": true, "its_moments_or_occupations_change_on_the_way": true}], "a_sequence_of_hops_that_repeats": [1, 1], "at_the_highest_saddle": "Nearest to the guest are 5 F at 1.89 to 2.10 Å."}, "r2SCAN_as_relaxed_by_sites_in_the_supercell_eV": {"81": 2.33, "324": 2.1, "81, for the larger cell's form and saddle": 2.39}, "structures": {"about": "The cells are the host's r²SCAN ones. The atoms are those within 4.5 Å of the guest, in Å from it, as r²SCAN relaxed them. The saddle needn't lie beside the lowest form.", "space_group": "Fm-3m (225)", "conventional_cell_ang": [[5.439, 0.0, 0.0], [0.0, 5.439, 0.0], [0.0, 0.0, 5.439]], "supercell_ang": [[0.0, 0.0, 16.316], [16.316, 0.0, 0.0], [0.0, 16.316, 0.0]], "lowest_form": ["Ni 0.00 0.00 0.00", "F 1.24 -1.06 1.24", "F -1.24 -1.24 1.07", "F 1.06 -1.24 -1.24", "F 1.24 1.24 -1.07", "F -1.07 1.24 1.24", "F -1.24 1.07 -1.24", "F -1.47 -1.47 -1.47", "F 1.47 1.47 1.47", "Ca -2.94 -0.08 -0.09", "Ca -0.09 -0.08 -2.94", "Ca 0.09 2.95 0.09", "Ca 0.09 0.09 2.95", "Ca -0.09 -2.95 -0.09", "Ca 2.95 0.09 0.09", "F 1.35 -3.97 1.35", "F 3.97 -1.34 -1.35", "F -1.35 -1.34 3.97", "F -3.97 1.35 1.35", "F 1.35 1.35 -3.97", "F -1.35 3.98 -1.35"], "highest_saddle": ["Ni 0.00 0.00 0.00", "F 0.41 1.09 1.48", "F -0.69 0.50 -1.71", "F -0.17 -1.63 1.02", "F 1.68 0.31 -1.02", "F -1.88 0.52 0.78", "Ca -2.24 -1.07 -0.66", "F -0.43 -2.07 -1.57", "Ca 1.32 2.43 -0.13", "Ca 1.30 -0.69 2.68", "F 2.78 0.66 1.23", "Ca 1.02 -0.80 -3.06", "F 2.42 -2.08 1.14", "F 2.41 -2.08 -1.65", "Ca -1.52 2.07 2.51", "Ca 1.13 -3.46 -0.29", "F -0.19 3.28 -1.61", "F -0.23 3.54 1.11", "F -3.29 0.55 -1.70", "F -3.08 -2.14 1.04", "Ca 3.83 -0.76 -0.18", "F -0.23 0.63 3.90", "Ca -1.70 2.04 -3.08", "F -0.22 -2.09 3.75", "F -0.28 0.62 -4.34", "F -3.31 -2.36 -1.91"]}, "warnings_in_any_run_including_those_set_aside": {"cutoff_below_recommended": "The cutoff of 420 eV is below the recommended 500 eV.", "changed_orbitals": "An atom's p, d or f electrons moved to other orbitals or atoms between two SCF runs.", "changed_spin": "The magnetic moment of an atom or the cell changed by 0.7 Bohr magnetons between two SCF runs.", "barrier_in_doubt": "The path is highest at an end point, so it has no barrier, to the accuracy of force_tolerance.", "neb_electronic_states": "The barrier may be based on energies from two different electronic states.", "lost_moment": "An atom or the cell lost its initial magnetic moment.", "neb_end_point": "The first end point is at least 0.053 eV higher than another geometry on the same side of the energy maximum, so the barrier from this end point is underestimated.", "band_order_not_read": "Two electronic states cross at the path's highest point."}, "run_times": ["a first look at one charge, with several r²SCAN relaxations side by side, in our DFT code (82 atoms): 185 s on 16 vCPUs (AMD EPYC).", "a stretch of the search, which is many r²SCAN relaxations and elastic bands, in our DFT code, 6 runs (82 atoms): 3,909 to 6,842 s each on 16 vCPUs (AMD EPYC).", "r²SCAN single point, in our DFT code, 4 runs (82 atoms): 15 to 29 s each on 16 vCPUs (AMD EPYC).", "a stretch of the search, which is many r²SCAN relaxations and elastic bands, in our DFT code, 5 runs (325 atoms): 5,933 to 6,480 s each on 32 vCPUs (AMD EPYC).", "r²SCAN single point, at the higher cutoff and on the finer mesh, in our DFT code, 4 runs (325 atoms): 361 to 450 s each on 16 vCPUs (AMD EPYC, Intel Xeon).", "relaxations in r²SCAN and then in HSE06, in our DFT code, 2 runs (82 atoms): 149 to 255 s each on 16 vCPUs (AMD EPYC).", "elastic bands in r²SCAN and then in HSE06, with their ends' relaxations, in our DFT code, 2 runs (82 atoms): 1,290 to 1,609 s each on 16 vCPUs (AMD EPYC).", "HSE06 single point, in our DFT code (82 atoms): 156 s on 16 vCPUs (AMD EPYC)."]}